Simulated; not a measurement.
{"formula": "MgMnSi2O6", "space_group": "Pbca", "property": "relaxed structure and formation energy", "method": {"name": "r²SCAN+U (U = 1.7 eV on Mn)", "program": "dft", "known_error": "On oxides and halides with a U in our tests, it missed measured formation enthalpies by 0.03 eV per atom and volumes by 1% on average. Its competing phases and elements may have used any of our builds. Put on one zero, their energies agreed within 0.13 meV per atom in nine of ten, but about one magnetic run in fifty ended in another state."}, "notes": ["A learned potential took the relaxation's first steps, and DFT finished it. No distortion of lower symmetry was looked for, except any that an order of spins or orbitals brings, so the crystal may be unstable against one.", "The hull is built from a list of measured and predicted phases of these elements, in the same method. Most of those were relaxed by a learned potential and then loosely by DFT, which in a few left the potential's cell as it was.", "The energies of the metals with a U, and of O₂, F₂ and Cl₂, each have a shift that is fitted to measured formation enthalpies.", "A label such as Si1 counts that element's sites, in the structure's order.", "The formation energy is relative to hcp Mg, Mn's fitted energy, diamond Si and O₂'s fitted energy.", "The relaxed crystal is itself among the listed phases, one from the Materials Project.", "In our tests on oxides of divalent Mn or Ni, the gap in r²SCAN with a U was mostly too narrow, by up to 1.8 eV.", "r²SCAN+U can choose the wrong magnetic order, or give one to a crystal that really has none."], "caution": "Some of these results are doubtful; see the notes after them.", "values": {"formation_energy_eV_per_atom": -2.944, "energy_above_hull_meV_per_atom": 0, "band_gap_eV": 3.83, "gap_is_direct": false, "least_direct_gap_eV": 3.85, "density_g_per_cm3": 3.56, "volume_Å3_per_atom": 10.8, "magnetic_order": "antiferromagnetic", "kind_of_order_is_decided_in_this_method": false, "net_moment_μB_per_formula_unit": 0.0, "dimensions_of_bonding": 3, "is_polar": false, "nearest_neighbours_Å": {"Si–O": 1.6, "Mg–O": 2.04, "Mn–O": 2.08}, "neighbours": {"Mg": "6 O at 2.04 to 2.18 Å [MgO₆ octahedron, angles 83 to 95°]", "Mn": "6 O at 2.08 to 2.65 Å [1 more O at 2.93 Å]", "Si1 and Si2": "4 O at 1.60 to 1.67 Å [SiO₄ tetrahedron, angles 102 to 118°]", "O1 and O5": "1 Si at 1.61 to 1.62 Å, 2 Mg at 2.05 to 2.18 Å and 1 Mn at 2.16 to 2.17 Å", "O2 and O6": "1 Si at 1.60 Å, 1 Mg at 2.04 to 2.05 Å and 1 Mn at 2.08 to 2.13 Å", "O3 and O4": "2 Si at 1.65 to 1.67 Å (134 to 138° apart) and 1 Mn at 2.38 to 2.65 Å"}, "shortest_distances_of_other_pairs_Å": {"Mn–Si": 2.89, "Mg–Mn": 3.04, "Si–Si": 3.06, "Mg–Mg": 3.13, "Mg–Si": 3.2}, "lowest_mixture_of_other_formulas": [{"formula": "MgSiO3", "space_group": "P2_1/c", "share_of_atoms": 0.5, "formation_energy_eV_per_atom": -3.158, "structure_is_from": "the Materials Project"}, {"formula": "MnSiO3", "space_group": "P-1", "share_of_atoms": 0.5, "formation_energy_eV_per_atom": -2.711, "structure_is_from": "the Materials Project"}], "energy_above_that_mixture_meV_per_atom": -10}, "measured": ["Measured on MnMgSi2O6 (kanoite, P21/c): density 3.66 g/cm³.", "Measured on MnMgSi2O6 (kanoite, P21/c): density 3.6 g/cm³ (calculated from X-ray cell, natural Mn1.02Mg0.88Fe0.10)."], "structure": {"cell": {"a": 5.263, "b": 18.434, "c": 8.908}, "sites": [["Mg", "8c", 0.1215, 0.1249, 0.1547], ["Mn", "8c", 0.1241, 0.1228, 0.5199], ["Si", "8c", 0.0491, 0.7291, 0.6592], ["Si", "8c", 0.208, 0.0243, 0.8379], ["O", "8c", 0.0472, 0.6833, 0.1636], ["O", "8c", 0.05, 0.6908, 0.4984], ["O", "8c", 0.0803, 0.5523, 0.7111], ["O", "8c", 0.1823, 0.1981, 0.734], ["O", "8c", 0.2059, 0.5635, 0.3367], ["O", "8c", 0.211, 0.5632, 0.991]], "relaxed_in": "r²SCAN+U (U = 1.7 eV on Mn)", "before_relaxation": {"source": "a calculated one from the Materials Project", "space_group": "Pbca", "cell": {"a": 5.335, "b": 18.664, "c": 9.097}, "sites": [["Mg", "8c", 0.1163, 0.1251, 0.151], ["Mn", "8c", 0.1194, 0.1231, 0.5155], ["Si", "8c", 0.0597, 0.729, 0.6609], ["Si", "8c", 0.208, 0.0241, 0.8366], ["O", "8c", 0.0559, 0.6836, 0.1647], ["O", "8c", 0.0565, 0.6898, 0.5026], ["O", "8c", 0.08, 0.5512, 0.7115], ["O", "8c", 0.1696, 0.1987, 0.7317], ["O", "8c", 0.2076, 0.5637, 0.3363], ["O", "8c", 0.2141, 0.5644, 0.9871]]}}, "notes_on_the_results": {"notes": ["Through its 6 O, Mg shares edges with 2 Mg and 3 Mn, and corners with 6 Si. Through its 6 O, Mn shares edges with 3 Mg and 1 Si, and corners with 6 Si. Through its 4 O, Si1 shares an edge with 1 Mn, and corners with 3 Mg, 2 Mn and 2 Si (Si–O–Si 138°). Through its 4 O, Si2 shares corners with 3 Mg, 4 Mn and 2 Si (Si–O–Si 134°).", "Another structure of this formula, one from the Materials Project in space group C2/c, lies 33 meV per atom above the crystal.", "The magnetic order is undecided, since the lowest states are too close to rank with confidence.", "The gap depends on the order: in r²SCAN+U and on the same k-points, another state, with a net moment of 1.3 μB per formula unit, has a gap that is 0.15 eV narrower.", "Occupations of the d shells' natural orbitals, out of 1 for each spin, with U = 1.7 eV on Mn: Mn, majority 1.00 × 3, 0.99, 0.98 and minority 0.10, 0.06, 0.03 × 2, 0.02.", "The band gap is indirect, from a point near k = (0.24, 0.5, 0.35) to Γ. The least direct gap lies at Γ. Here k is in the reciprocal axes of the conventional cell."]}, "run_times": {"relaxation_and_ground_state": ["The learned potential PET-OMat, first guess at the structure, which DFT may not use (80 atoms): 19 s on 4 vCPUs (AMD EPYC).", "r²SCAN+U single point, 34 runs (spin-polarised): from 17 s (80 atoms, 8 k-points, light settings) to 3.4 min (80 atoms, 48 k-points) on 16 vCPUs (Intel Xeon), summing to 23 min.", "r²SCAN+U relaxation (80 atoms, 12 k-points, spin-polarised, 6 steps): 48 s on 16 vCPUs (Intel Xeon).", "r²SCAN+U single point with band energies, 2 runs (80 atoms, 48 k-points, spin-polarised): 2.9 min (bands at 23 k-points) and 3.0 min (bands at 14 k-points) on 16 vCPUs (Intel Xeon).", "Together these used 8.0 vCPU-hours."]}}